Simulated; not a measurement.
{"property": "hyperfine couplings of a paramagnetic defect, as ESR and ENDOR would see them", "host": "monoclinic HfO₂", "formula": "HfO2", "defect": "Lu on a site of Hf", "symbol": "Lu_Hf", "charge": 0, "spin_S": "1/2", "method": "Every coupling is calculated by DFT, and not measured, in the plane-wave PAW program VASP 6.6.1 (a patched build), with the tensors as in Szász, Hornos, Marsman and Gali (Phys. Rev. B 88, 075202). Each is under its method's name: the screened hybrid HSE06; DD-PBE0, an unscreened hybrid with a share of 1/ε∞ = 0.22 of exact exchange (with ε∞ from r²SCAN in our DFT code); the meta-GGA r²SCAN; or the GGA PBEsol. With less exact exchange a trapped carrier tends to spread further. The cell has 144 sites, on r²SCAN's lattice from our DFT code, with the Γ point alone, a cutoff of 400 eV and the PAW files Hf_sv, Lu and O. The starting structure and the spin came from an earlier search over sites, shapes and spins, in r²SCAN and HSE06 in our DFT code. HSE06 relaxed it at that spin, aiming at forces under 0.05 eV/Å. Each method was then made self-consistent at that one structure and spin, from HSE06's orbitals. The contact term includes VASP's perturbative term for the core's polarisation at O, which VASP finds with a GGA's potential in every method. It leaves out the frozen core's polarisation at Hf and Lu. No quadrupole coupling is given for Lu and Hf, as the field gradient there depends too much on the PAW file or on spin–orbit coupling. The calculation is scalar-relativistic, with no spin–orbit coupling, and so has no g shift and no orbital term. It has no vibrations either. Nuclear spins, moments and abundances are from EasySpin's table, after Stone (IAEA INDC(NDS)-0658 and 0650).", "lab_check": "For nuclei other than transition-metal guests' own, the method passed its check against 73 measured couplings of 45 centres: HSE06's median error in a coupling's size was 7%, with 65 within 30%. DD-PBE0's was 7%, r²SCAN's 10% and PBEsol's 19%. HSE06's median error in 16 measured quadrupole couplings' sizes was 8%, and 58 of 71 centres had the point group of their source's model. Signs weren't checked, and many of the measured values were read from abstracts or from others' tables. Another 8 measured centres have no finished calculation.", "known_error": "In tests in HSE06 on a few centres, the largest coupling of the atom with the most spin changed by up to 7% in a cell twice as large (5 centres, in SiC, AlN, Si₃N₄ and HfO₂), by up to 3% with a higher cutoff and finer grids (9 centres), and by under 1% when relaxed further (10). In the first two of those tests, weaker couplings changed by up to 11% and 6%. All of those were at the Γ point. For five more centres in smaller cells of InGaZnO₄, In₂O₃ and ZnO, three of them at a mean-value point, the higher cutoff and finer grids changed none by over 4%. In narrower gaps the spin reaches further, and the errors are larger: for Se⁺ in Si, in PBEsol, 512 sites on a mesh changed the nearest Si's coupling by about 20%, and a weaker one by over a factor of two. Each PAW file was tested on a few small radicals or free ions, against all-electron X2C in PySCF in the same functional, with the coupling's operator by our own code. Each isotope below has VASP's error in a for the worst test with s-like spin, and for the worst with pure p or d spin, whose a comes from polarisation alone, where there was such a test. Those errors are percentages of the all-electron HSE06 value, and a positive one lies on the side away from zero. With p or d spin, much of r²SCAN's and PBEsol's difference from HSE06 in a is this error in the core's treatment, so b and the atoms' spins compare the functionals more fairly. The field gradients weren't tested in that way. Quadrupole couplings of B, Zn, Ga, Ge and In may be somewhat off. Searching 61 defects again, with three times the random moves, found a lower state at 7 of their 183 stable charges (4%).", "definitions": "Couplings are for H = S·A·I, with the state's whole spin S, and include the sign of the isotope's magnetic moment. The isotropic part a is the contact term. The axial part b is half of the dipolar principal value of largest size, so an axial tensor has a + 2b along its axis and a − b across it. At g = 2, 28.0 MHz splits a line by 1 mT. Vzz is the electric field gradient's principal value of largest size, and η is |Vxx − Vyy|/|Vzz|. In the methods other than HSE06, b and Vzz are from the principal values whose axes lie nearest to HSE06's. An atom's spin is the net spin, in electrons, of all the space that is nearer to it than to any other atom, so a vacancy's is shared among its neighbours. The parts by angular momentum are those within its PAW sphere, which misses much of a diffuse orbital and can take in some of a neighbour's. Places are in Å from the defect's middle. They and the axes are in the Cartesian frame of the primitive cell below. A small v is a vacancy.", "notes": ["The search met a lower state, at this charge or another, in which the host had rearranged further or another defect had formed. That state wasn't taken as a start."], "structure_in_HSE06": {"in_words": "One Lu lies on a 7-fold site of Hf, with 7 O at 2.14 to 2.33 Å.", "atoms_as_element_x_y_z_spin": ["Lu 0.00 0.00 0.00 0.00", "O 1.89 0.98 0.26 0.02", "O -0.66 1.46 -1.50 0.00", "O -1.09 1.52 1.21 0.00", "O 0.85 -0.80 1.91 0.02", "O 1.33 -1.64 -0.76 0.80", "O -1.58 -1.25 1.01 0.00", "O -1.06 -1.18 -1.71 0.00"]}, "spin_on_all_atoms_by_element": {"HSE06": {"Hf": -0.03, "Lu": 0.0, "O": 1.04}, "DD-PBE0": {"Hf": -0.03, "Lu": 0.0, "O": 1.03}, "r²SCAN": {"Hf": -0.04, "Lu": 0.01, "O": 1.03}, "PBEsol": {"Hf": -0.04, "Lu": 0.01, "O": 1.03}}, "isotopes": {"¹⁷⁵Lu": {"I": "7/2", "γ/2π_MHz/T": 4.862, "Q_barn": 3.49, "natural_abundance_percent": 97.41, "tests_on_radicals": {"with pure d spin": "none", "with s-like spin": {"all_electron_a_in_HSE06_MHz": 5765, "VASP's_error_percent": {"HSE06": 9, "r²SCAN": 11, "PBEsol": 10}}, "VASP's_error_in_b_in_HSE06_percent": 13}}, "¹⁷O": {"I": "5/2", "γ/2π_MHz/T": -5.774, "Q_barn": -0.0256, "natural_abundance_percent": 0.038, "tests_on_radicals": {"with s-like spin": {"all_electron_a_in_HSE06_MHz": -275, "VASP's_error_percent": {"HSE06": 3, "r²SCAN": 15, "PBEsol": 6}}, "with pure p spin": {"all_electron_a_in_HSE06_MHz": -58.8, "VASP's_error_percent": {"HSE06": 5, "r²SCAN": 69, "PBEsol": 19}}, "VASP's_error_in_b_in_HSE06_percent": 2}}, "¹⁷⁷Hf": {"I": "7/2", "γ/2π_MHz/T": 1.728, "Q_barn": 3.37, "natural_abundance_percent": 18.6, "tests_on_radicals": {"with pure d spin": "none", "with s-like spin": {"all_electron_a_in_HSE06_MHz": 511, "VASP's_error_percent": {"HSE06": 10, "r²SCAN": 10, "PBEsol": 12}}, "VASP's_error_in_b_in_HSE06_percent": -7}}}, "about_the_shells": "No symmetry was imposed on the runs. The approximate point group has those of the crystal's operations that keep the nearby atoms within 0.07 Å (0.2 Å in a flexible network, if its bonds match), and the main spins and their couplings within 15%, in HSE06 or on a mesh if one was run. Spins and tensors are averaged over it, since the supercell and its k-point often have less symmetry than the defect. Where they split like nuclei by more than that, the group found is too low. A shell is the nuclei of one element that lie about as far from the defect's middle and whose principal values match within about 5% of the largest, by symmetry or by chance. Its values are their mean, and its place, neighbours and axis are those of one of them. Only the defect's own atoms, those with the most spin and the most strongly coupled are given, and none that lies nearly as close to the defect's image in the next cell. The values are for one frozen structure, whose spin can be gathered on fewer atoms than ESR finds. A real centre that hops or tunnels between like distortions shows their average, and one on another of the host's sites may differ.", "approximate_point_group": "C1", "shells": [{"nucleus": "¹⁷⁵Lu", "count": 1, "role": "the defect's own", "place_Å": "0.00 0.00 0.00", "from_the_nearest_atom_with_the_most_spin_Å": 2.25, "neighbours": "7 O at 2.14 to 2.33 Å", "spin_on_each_atom": {"HSE06": -0.002, "DD-PBE0": -0.002, "r²SCAN": 0.009, "PBEsol": 0.011}, "spin_in_its_sphere_in_HSE06": {"s": -0.001, "p": -0.001, "d": -0.006, "f": 0.004}, "isotropic_a_MHz": {"HSE06": -32.7, "DD-PBE0": -32.2, "r²SCAN": -21.4, "PBEsol": -19.2}, "axial_b_MHz": {"HSE06": -1.04, "DD-PBE0": -0.94, "r²SCAN": 2.13, "PBEsol": 2.43}, "principal_values_in_HSE06_MHz": [-34.8, -32.4, -31.0], "axis_of_b_in_HSE06": "0.72 -0.70 0.01"}, {"nucleus": "¹⁷O", "count": 1, "role": "the one with the most spin in HSE06", "place_Å": "1.33 -1.64 -0.76", "neighbours": "2 Hf at 2.11 to 2.21 Å and 1 Lu at 2.25 Å", "spin_on_each_atom": {"HSE06": 0.802, "DD-PBE0": 0.779, "r²SCAN": 0.632, "PBEsol": 0.455}, "spin_in_its_sphere_in_HSE06": {"s": 0.011, "p": 0.641}, "isotropic_a_MHz": {"HSE06": -43.7, "DD-PBE0": -40.8, "r²SCAN": -74.7, "PBEsol": -16.8}, "core's_part_of_a_in_HSE06_MHz": 101, "axial_b_MHz": {"HSE06": -119, "DD-PBE0": -117, "r²SCAN": -95.8, "PBEsol": -66.8}, "principal_values_in_HSE06_MHz": [-282, 76.1, 75.2], "axis_of_b_in_HSE06": "0.48 0.69 -0.54", "quadrupole_coupling_eQVzz/h_MHz": {"HSE06": -14.2, "DD-PBE0": -13.9, "r²SCAN": -11.0, "PBEsol": -7.2}, "η_in_HSE06": 0.09}, {"nucleus": "¹⁷O", "count": 1, "place_Å": "1.77 -4.11 0.26", "from_the_nearest_atom_with_the_most_spin_Å": 2.71, "neighbours": "3 Hf at 2.04 to 2.16 Å", "spin_on_each_atom": {"HSE06": 0.071, "DD-PBE0": 0.076, "r²SCAN": 0.092, "PBEsol": 0.093}, "spin_in_its_sphere_in_HSE06": {"s": 0.002, "p": 0.064}, "isotropic_a_MHz": {"HSE06": -11.3, "DD-PBE0": -10.8, "r²SCAN": -15.0, "PBEsol": -6.07}, "core's_part_of_a_in_HSE06_MHz": 10.4, "axial_b_MHz": {"HSE06": -12.3, "DD-PBE0": -13.1, "r²SCAN": -15.2, "PBEsol": -14.5}, "principal_values_in_HSE06_MHz": [-35.9, 1.27, 0.79], "axis_of_b_in_HSE06": "-0.42 0.91 -0.01", "quadrupole_coupling_eQVzz/h_MHz": {"HSE06": -1.43, "DD-PBE0": -1.49, "r²SCAN": -1.59, "PBEsol": -1.42}, "η_in_HSE06": 0.52}, {"nucleus": "¹⁷O", "count": 1, "place_Å": "1.66 -0.75 -3.28", "from_the_nearest_atom_with_the_most_spin_Å": 2.69, "neighbours": "3 Hf at 2.04 to 2.20 Å", "spin_on_each_atom": {"HSE06": 0.062, "DD-PBE0": 0.066, "r²SCAN": 0.078, "PBEsol": 0.079}, "spin_in_its_sphere_in_HSE06": {"s": 0.002, "p": 0.057}, "isotropic_a_MHz": {"HSE06": -11.6, "DD-PBE0": -11.2, "r²SCAN": -14.3, "PBEsol": -6.66}, "core's_part_of_a_in_HSE06_MHz": 9.19, "axial_b_MHz": {"HSE06": -10.9, "DD-PBE0": -11.5, "r²SCAN": -13.0, "PBEsol": -12.4}, "principal_values_in_HSE06_MHz": [-33.5, -0.97, -0.48], "axis_of_b_in_HSE06": "-0.18 0.06 0.98", "quadrupole_coupling_eQVzz/h_MHz": {"HSE06": -1.71, "DD-PBE0": -1.75, "r²SCAN": -1.75, "PBEsol": -1.52}, "η_in_HSE06": 0.85}, {"nucleus": "¹⁷⁷Hf", "count": 1, "place_Å": "3.10 -2.75 -0.47", "from_the_nearest_atom_with_the_most_spin_Å": 2.11, "neighbours": "7 O at 2.04 to 2.20 Å", "spin_on_each_atom": {"HSE06": -0.015, "DD-PBE0": -0.015, "r²SCAN": -0.015, "PBEsol": -0.011}, "spin_in_its_sphere_in_HSE06": {"s": -0.001, "p": -0.001, "d": -0.016}, "isotropic_a_MHz": {"HSE06": -19.9, "DD-PBE0": -19.4, "r²SCAN": -18.1, "PBEsol": -13.0}, "axial_b_MHz": {"HSE06": -0.77, "DD-PBE0": -0.73, "r²SCAN": -0.61, "PBEsol": -0.36}, "principal_values_in_HSE06_MHz": [-21.5, -19.8, -18.5]}, {"nucleus": "¹⁷⁷Hf", "count": 1, "place_Å": "0.47 -2.31 -2.69", "from_the_nearest_atom_with_the_most_spin_Å": 2.21, "neighbours": "7 O at 2.04 to 2.22 Å", "spin_on_each_atom": {"HSE06": -0.012, "DD-PBE0": -0.012, "r²SCAN": -0.012, "PBEsol": -0.008}, "spin_in_its_sphere_in_HSE06": {"p": -0.001, "d": -0.012}, "isotropic_a_MHz": {"HSE06": -14.7, "DD-PBE0": -14.3, "r²SCAN": -13.6, "PBEsol": -10.3}, "axial_b_MHz": {"HSE06": -0.68, "DD-PBE0": -0.66, "r²SCAN": -0.56, "PBEsol": -0.34}, "principal_values_in_HSE06_MHz": [-16.1, -14.5, -13.6], "axis_of_b_in_HSE06": "0.37 0.51 0.78"}, {"nucleus": "¹⁷O", "count": 1, "place_Å": "1.89 0.98 0.26", "from_the_nearest_atom_with_the_most_spin_Å": 2.86, "neighbours": "2 Hf at 2.00 to 2.09 Å and 1 Lu at 2.14 Å", "spin_on_each_atom": {"HSE06": 0.023, "DD-PBE0": 0.025, "r²SCAN": 0.04, "PBEsol": 0.046}, "spin_in_its_sphere_in_HSE06": {"s": 0.001, "p": 0.021}, "isotropic_a_MHz": {"HSE06": -4.34, "DD-PBE0": -4.36, "r²SCAN": -7.34, "PBEsol": -4.24}, "core's_part_of_a_in_HSE06_MHz": 3.37, "axial_b_MHz": {"HSE06": -4.21, "DD-PBE0": -4.59, "r²SCAN": -6.73, "PBEsol": -7.31}, "principal_values_in_HSE06_MHz": [-12.8, -0.18, -0.07], "axis_of_b_in_HSE06": "-0.06 0.83 0.56", "quadrupole_coupling_eQVzz/h_MHz": {"HSE06": 1.03, "DD-PBE0": 1.05, "r²SCAN": 1.19, "PBEsol": 1.16}, "η_in_HSE06": 0.19}, {"nucleus": "¹⁷O", "count": 1, "place_Å": "0.85 -0.80 1.91", "from_the_nearest_atom_with_the_most_spin_Å": 2.85, "neighbours": "2 Hf at 2.01 to 2.03 Å and 1 Lu at 2.24 Å", "spin_on_each_atom": {"HSE06": 0.022, "DD-PBE0": 0.025, "r²SCAN": 0.043, "PBEsol": 0.053}, "spin_in_its_sphere_in_HSE06": {"s": 0.001, "p": 0.021}, "isotropic_a_MHz": {"HSE06": -2.74, "DD-PBE0": -2.7, "r²SCAN": -5.78, "PBEsol": -2.6}, "core's_part_of_a_in_HSE06_MHz": 3.39, "axial_b_MHz": {"HSE06": -4.2, "DD-PBE0": -4.62, "r²SCAN": -7.3, "PBEsol": -8.36}, "principal_values_in_HSE06_MHz": [-11.1, 1.57, 1.35], "axis_of_b_in_HSE06": "-0.28 0.58 0.77", "quadrupole_coupling_eQVzz/h_MHz": {"HSE06": 1.12, "DD-PBE0": 1.14, "r²SCAN": 1.29, "PBEsol": 1.22}, "η_in_HSE06": 0.36}], "agreement_between_methods": {"about": "Each is against HSE06. The overlap is 1 − Σ|s − s′|/Σ(|s| + |s′|) over all atoms, and is 1 where their spins are the same. The counts and the mean are over the shells above that have a principal value of 5 MHz or more in HSE06, and the mean is of the changes' sizes, in the principal value whose axis lies nearest to that of HSE06's largest. DD-PBE0 has nearly HSE06's share of exact exchange in this host, so their agreement is little test.", "DD-PBE0": {"overlap_of_the_atoms'_spins": 0.98, "shells_with_the_same_sign_of_a": "8 of 8", "same_strongest_shell": true, "mean_change_in_the_largest_principal_value_percent": 4}, "r²SCAN": {"overlap_of_the_atoms'_spins": 0.83, "shells_with_the_same_sign_of_a": "8 of 8", "same_strongest_shell": true, "mean_change_in_the_largest_principal_value_percent": 33}, "PBEsol": {"overlap_of_the_atoms'_spins": 0.66, "shells_with_the_same_sign_of_a": "8 of 8", "same_strongest_shell": true, "mean_change_in_the_largest_principal_value_percent": 38}}, "host_crystal": {"space_group": "P2_1/c", "primitive_cell_Å": ["5.1136 0.0000 -0.0068", "0.0000 5.1816 0.0000", "-0.8647 0.0000 5.2237"], "supercell_matrix": [[-1, 2, -1], [1, 2, 1], [2, -1, -1]], "nearest_image_Å": 12.4}, "run_times": ["a rough start in PBEsol or PBEsol+U, an HSE06 relaxation, and the couplings in HSE06 and then in the three other methods, in VASP (144 atoms): 9,550 s on 16 vCPUs (Intel Xeon)."]}